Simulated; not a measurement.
{"formula": "Sr15Pd5O24", "space_group": "R32", "property": "orbital make-up of the electronic states", "method": {"name": "r²SCAN, with Löwdin's projections of the states", "program": "our DFT code", "known_error": "In our tests on 61 crystals, our DFT code and VASP agreed within 0.05 eV on a centre and 1 point on a share nine times in ten, but another choice of orbitals often changes a share by 10 to 60% of itself, and typically moves a centre by 0.1 eV, or by 0.3 for an early metal's d and 0.7 for a metal's p."}, "notes": ["Our DFT code projects the states on free atoms' orbitals, made orthogonal by Löwdin's method, and our own script averages over energy, so counts and shares are approximate.", "A shell's centre is the mean energy of the middle 80% of its filled states, over all its element's atoms, and its marks are the means around their 10% and 90% points. Its count includes its share of the bonds, so a formally empty shell has one too.", "What a shell has below the lowest energy that is counted, as in the 2s bands of N, O and F, is left out, so its count can be short.", "Energies are from the valence-band top, and states are counted down to −12 eV. A shell may have gaps between its marks, so its centre is a mean and needn't be a level. Weight in a distant band can pull a mark far out, and the centre too.", "The shares of the highest filled and the lowest empty state are means over any states that are degenerate with them. Those within 0.3 eV can differ, since a flatter band nearby can outweigh that state.", "The rest of the states lies in shells that aren't named, such as most elements' outer s, or in no orbital, as between the atoms. Most metals' empty p shells aren't projected on, so their neighbours' counts and shares take in part of that weight.", "The empty d shell of Sr is projected on for the shares, and not for the counts.", "The d shell of Sr is wide enough to take in part of the neighbours' states, so its weight in the filled states can be too high.", "The remaining notes are on the crystal's structure and ground state.", "r²SCAN can choose the wrong magnetic order, or give one to a crystal that really has none."], "caution": "The crystal's structure or ground state is in some doubt; see the notes after the results.", "structure": {"cell": {"a": 9.685, "c": 23.644}, "sites": [["Sr", "3a", 0, 0, 0], ["Sr", "6c", 0, 0, 0.2508], ["Sr", "9d", 0.3694, 0, 0], ["Sr", "9e", 0.3605, 0, 0.5], ["Sr", "18f", 0.002, 0.631, 0.2474], ["Pd", "3b", 0, 0, 0.5], ["Pd", "6c", 0, 0, 0.1254], ["Pd", "6c", 0, 0, 0.3763], ["O", "18f", 0.0239, 0.1854, 0.9247], ["O", "18f", 0.0247, 0.842, 0.1755], ["O", "18f", 0.0287, 0.1781, 0.4284], ["O", "18f", 0.0275, 0.8422, 0.6736]], "relaxed_in": "r²SCAN", "starting_structure": "a calculated one from the Materials Project"}, "values": {"filled_shells": {"Pd 4d": {"electrons_per_atom": 8.1, "centre_eV": -3.56, "lower_mark_eV": -5.2, "upper_mark_eV": -0.7}, "O 2p": {"electrons_per_atom": 5.2, "centre_eV": -2.22, "lower_mark_eV": -4.7, "upper_mark_eV": -0.8}}, "shares_within_0.3_eV_of_the_valence_band_top_percent": {"O 2p": 56, "Pd 4d": 37, "Sr 4d": 3, "the rest": 4}, "shares_within_0.3_eV_of_the_conduction_band_bottom_percent": {"Pd 4d": 58, "O 2p": 35, "Sr 4d": 3, "the rest": 4}, "shares_of_the_highest_filled_state_percent": {"O 2p": 56, "Pd 4d": 37, "Sr 4d": 3, "the rest": 3}, "shares_of_the_lowest_empty_state_percent": {"Pd 4d": 58, "O 2p": 34, "Sr 4d": 3, "the rest": 4}}, "ground_state": {"method": "r²SCAN", "program": "our DFT code", "energy_above_hull_meV_per_atom": 20, "magnetic_order": "antiferromagnetic"}, "notes_on_the_results": {"notes": ["The remaining notes are on the crystal's structure and ground state.", "Another structure of this formula, one from the Materials Project in space group C2, lies 17 meV per atom below the crystal.", "Without a U, the gap in r²SCAN of a compound with moments on an open d shell can be several times too narrow."]}, "run_times": {"this_property": ["Our DFT code, r²SCAN single point with density of states, 2 runs (88 atoms, 3×3×3 k-mesh, 7×7×7 k-mesh for the density of states, spin-polarised): 45 to 47 min each on 16 vCPUs (AMD EPYC).", "Of these, the runs added for the analysis of the shells (methods run: r²SCAN) used 13 vCPU-hours.", "Of these, the runs added for the analysis of the band edges (methods run: r²SCAN) used 12 vCPU-hours.", "A calculation may also rest on runs that weren't added for it."]}}